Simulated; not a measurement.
{"series": "Core levels after a step on hydroxylated monoclinic HfO₂(-111), with 2.3 terminal OH and 2.3 bridging OH per nm²: first MCl₄ binds at O–H and loses Cl as HCl; then H₂O replaces the grafted group's Cl with OH, releasing HCl (three times); and in this step the grafted group loses OH as H₂O to another O–H", "what_changes": "the central atom M", "about": "These values are gathered from the members' own records, and the series may have further members that aren't given here. A pair of members is compared in the methods that have both. The methods disagree on it if two put it in opposite orders, each by more than any stated margin, and it's otherwise too close to tell if one is within that margin. Signs are counted likewise. A percentage is null where the mean size is within the margin. Agreement between methods doesn't show that they're right.", "quantities": [{"quantity": "O 1s binding energy from the clean face's vacuum level, in eV", "methods_and_checks": ["Plane-wave PAW DFT in VASP 6.6.1, as the difference of total energies with and without a core hole, corrected on a surface for the hole's periodic images. Each functional takes the same structure, which r²SCAN+rVV10 in our DFT code relaxed, mostly from a learned potential's proposal. Each element's binding energies are tied to one measured line, so the functionals' agreement on their size shows little, and it's their changes between members that test them. The runs have a frozen core, and on our test molecules r²SCAN's 2p shifts of Al, Si, P and S were on average 6 to 7% larger than all-electron PySCF's, by up to 0.6 eV, and some metals' were off by as large a share or more. A small shift whose initial- and final-state parts nearly cancel can be off by a larger one. A member with unlike atoms of an element gives the sort that its note names. Unless the quantity names an element, that atom can be of another element from one member to the next, as the one that binds comes first. Outside metals each face has its own zero, its vacuum level, so a change of binding energy between faces includes that of their potentials, and spectra wouldn't show it as it stands. Members can differ in their site and coverage, and their own records have the known errors."], "members": [{"member": "Hf", "note": "1s of O in H2HfO2, bonded to H and Hf, and to Hf of the surface; its sort is unchecked against measurements", "r²SCAN": 537.34, "HSE06": 537.37, "PBEsol": 537.33}, {"member": "Zr", "note": "1s of O in H2O2Zr, bonded to H and Zr, and to Hf of the surface; its sort is unchecked against measurements", "r²SCAN": 537.19, "HSE06": 537.23, "PBEsol": 537.18}], "agreement": {"margin": 0.1, "all methods": {"on_each_member's_sign": {"agree": 2, "disagree": 0}, "on_each_pair's_order": {"agree": 1, "disagree": 0}}, "HSE06 against r²SCAN": {"on_each_member's_sign": {"agree": 2, "disagree": 0}, "on_each_pair's_order": {"agree": 1, "disagree": 0}, "mean_difference": 0.035, "mean_absolute_difference_as_percent_of_the_mean_size": 0.0, "mean_absolute_difference_in_changes_between_members_as_percent_of_their_mean_size": 6.7}, "PBEsol against r²SCAN": {"on_each_member's_sign": {"agree": 2, "disagree": 0}, "on_each_pair's_order": {"agree": 1, "disagree": 0}, "mean_difference": -0.01, "mean_absolute_difference_as_percent_of_the_mean_size": 0.0, "mean_absolute_difference_in_changes_between_members_as_percent_of_their_mean_size": 0.0}}}, {"quantity": "shift from the substrate's own line, of a surface atom that the species has changed, in eV", "methods_and_checks": ["Plane-wave PAW DFT in VASP 6.6.1, as the difference of total energies with and without a core hole, corrected on a surface for the hole's periodic images. Each functional takes the same structure, which r²SCAN+rVV10 in our DFT code relaxed, mostly from a learned potential's proposal. Each element's binding energies are tied to one measured line, so the functionals' agreement on their size shows little, and it's their changes between members that test them. The runs have a frozen core, and on our test molecules r²SCAN's 2p shifts of Al, Si, P and S were on average 6 to 7% larger than all-electron PySCF's, by up to 0.6 eV, and some metals' were off by as large a share or more. A small shift whose initial- and final-state parts nearly cancel can be off by a larger one. A member with unlike atoms of an element gives the sort that its note names. Unless the quantity names an element, that atom can be of another element from one member to the next, as the one that binds comes first. Outside metals each face has its own zero, its vacuum level, so a change of binding energy between faces includes that of their potentials, and spectra wouldn't show it as it stands. Members can differ in their site and coverage, and their own records have the known errors."], "members": [{"member": "Hf", "note": "4f7/2 of surface Hf bonded to 6 O, and to O of the species; its sort is unchecked against measurements", "r²SCAN": 0.3, "HSE06": 0.33, "PBEsol": 0.28}, {"member": "Zr", "note": "4f7/2 of surface Hf bonded to 6 O, and to O of the species; its sort is unchecked against measurements", "r²SCAN": 0.27, "HSE06": 0.3, "PBEsol": 0.25}], "agreement": {"margin": 0.1, "all methods": {"on_each_member's_sign": {"agree": 2, "disagree": 0}, "on_each_pair's_order": {"agree": 0, "disagree": 0, "too_close_to_tell": 1}}, "HSE06 against r²SCAN": {"on_each_member's_sign": {"agree": 2, "disagree": 0}, "on_each_pair's_order": {"agree": 0, "disagree": 0, "too_close_to_tell": 1}, "mean_difference": 0.03, "mean_absolute_difference_as_percent_of_the_mean_size": 10.5, "mean_absolute_difference_in_changes_between_members_as_percent_of_their_mean_size": null}, "PBEsol against r²SCAN": {"on_each_member's_sign": {"agree": 2, "disagree": 0}, "on_each_pair's_order": {"agree": 0, "disagree": 0, "too_close_to_tell": 1}, "mean_difference": -0.02, "mean_absolute_difference_as_percent_of_the_mean_size": 7.0, "mean_absolute_difference_in_changes_between_members_as_percent_of_their_mean_size": null}}}]}